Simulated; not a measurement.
{"material": "amorphous B₀.₉Al₀.₁N₁ on GaN", "family": "amorphous insulators on GaN and silicon carbide", "design": {"channel": "GaN", "host": "B", "guest": "Al", "share": 0.1, "nitrogen": 1}, "what": "band alignment of amorphous B₀.₉Al₀.₁N₁ on GaN(0001)", "method": "The line-up is the mean of 10 stacks in r²SCAN, and the insulator's edges are the median of 5 vibrating cells in dielectric-dependent PBE0. All were quenched with the learned potential PET-MAD. The channel's edges are HSE06's, with spin–orbit coupling. The code is our DFT code, but for the channel's lattice and spin–orbit shift and the permittivity, which are VASP's. The interfaces are abrupt, with no interlayer. A stack has a gap if r²SCAN gives it over 0.3 eV at its one k-point. The others are averaged in, and the barriers are unsound if they are the majority. The optical permittivity is from r²SCAN in VASP.", "check_against_measurements": {"summary": "Barriers for holes were compared with 18 photoemission values from three groups, mostly of simple oxides on GaN. A change of insulator within one group's values was 0.63 eV off, against 1.03 eV for predicting no change, but among the metal oxides alone it was hardly better than predicting no change. Barriers for electrons failed the same check (1.6 eV off, no better than no change), and oxynitrides, the interface's own dipole and the other properties are unchecked.", "properties": {"barrier for holes": {"bar": "missed, with an error in a change of 0.63 eV, where 0.5 was allowed and predicting no change gives 1.03", "least_change_taken_as_resolved": "0.65 eV"}}, "failed": {"barrier for electrons": "an error in a change of 1.63 eV, against a bar of 0.50 and 1.60 for predicting no change"}}, "known_limit": "Against 12 measured cases on GaN and SiC, ten of this method's conduction edges were within about 0.8 eV, as often high as low. MgO's was about 3 eV too low, and that of an oxide of Al and Ti 1.5 eV too high. So a change in the barrier for electrons between insulators was no better than predicting none.", "caveats": ["By our own rule, a cell is partly crystallised if its cations' strongest Bragg peak is over half a perfect crystal's. Glassy ones have 0.15 to 0.4 of it, and some lie between.", "The hybrid's gaps of these glasses can miss those of real films by about 2 eV either way. Silica's is 9.9 eV against a measured 8.9 (Afanas'ev and Stesmans, 2000), and MgO's barriers on GaN are 2.3 eV for holes and 0.1 for electrons, against a measured 1.2 and 2.8 (Supardan and colleagues, 2019)."], "percent_of_stacks_with_a_gap": 40.0, "channel_gap_ev": 3.154, "values": {"electron_barrier_ev": null, "hole_barrier_ev": null, "insulator_gap_ev": 4.91, "density_g_cm3": 2.084, "optical_permittivity": 3.63}, "standard_errors_of_sampling": {"electron_barrier_ev": 0.233, "hole_barrier_ev": 0.216, "insulator_gap_ev": 0.146, "density_g_cm3": 0.041, "optical_permittivity": 0.071}, "partly_crystallised_but_counted_with_the_rest": {"stacks": "0 of 10", "cells_of_the_glass": "0 of 5"}, "definitions": "The barrier for holes is the channel's valence edge less the insulator's, and that for electrons is the insulator's conduction edge less the channel's. By our own rule, the glass's valence edge passes over one filled level for every 20 anions, which in oxides usually puts it 0.2 to 0.7 eV under the highest, and with nitrogen can put it further. Its conduction edge passes over up to as many empty levels that are spread over fewer than ten atoms.", "notes_on_the_results": {"why_null": "Most of this design's stacks have no gap, so charge can cross their interfaces and pin the line-up. The mean barriers are left null, as are those of each stack with no gap."}, "run_times": ["r²SCAN and HSE06 on the channel's crystal in our DFT code (4 atoms): 11 s on 16 vCPUs (Intel Xeon).", "melt, quench and vibrations of the glass with PET-MAD, 6 runs (154 atoms): 3,188 to 6,088 s each on 4 vCPUs (AMD EPYC).", "r²SCAN relaxation of the glass in our DFT code, 5 runs (154 atoms): 129 to 346 s each on 16 vCPUs (AMD EPYC, Intel Xeon).", "levels of the glass in our DFT code, once with HSE06 and twice with dielectric-dependent PBE0, 5 runs (154 atoms): 174 to 491 s each on 16 vCPUs (AMD EPYC, Intel Xeon).", "r²SCAN relaxation of the glass in our DFT code, with no result: 272 s on 16 vCPUs (AMD EPYC).", "melt and quench of the insulator on the channel with PET-MAD, 10 runs (340 atoms): 1,468 to 4,563 s each on 16 vCPUs (AMD EPYC, Intel Xeon).", "r²SCAN relaxation of the stack in our DFT code, 10 runs (430 atoms): 308 to 1,244 s each on 16 vCPUs (AMD EPYC, Intel Xeon)."]}